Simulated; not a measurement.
{"formula": "Mg4In5Sn2", "space_group": "P2/m", "property": "orbital make-up of the electronic states", "method": {"name": "r²SCAN, with Löwdin's projections of the states", "program": "our DFT code", "known_error": "In our tests on 61 crystals, our DFT code and VASP agreed within 0.05 eV on a centre and 1 point on a share nine times in ten, but another choice of orbitals often changes a share by 10 to 60% of itself, and typically moves a centre by 0.1 eV, or by 0.3 for an early metal's d and 0.7 for a metal's p."}, "notes": ["Our DFT code projects the states on free atoms' orbitals, made orthogonal by Löwdin's method, and our own script averages over energy, so counts and shares are approximate.", "A shell's centre is the mean energy of the middle 80% of its filled states, over all its element's atoms, and its marks are the means around their 10% and 90% points. Its count includes its share of the bonds, so a formally empty shell has one too.", "Energies are from the Fermi level, and states are counted down to −17 eV. A shell may have gaps between its marks, so its centre is a mean and needn't be a level. Weight in a distant band can pull a mark far out, and the centre too.", "Densities of states are of both spins, and are converged to about 5%, except beside narrow peaks and in dips. Those at the Fermi level are averaged over about 0.1 eV, so beside a steep edge they take in its tail.", "The rest of the states lies in shells that aren't named, such as most elements' outer s, or in no orbital, as between the atoms. Most metals' empty p shells aren't projected on, so their neighbours' counts and shares take in part of that weight.", "These states are calculated without spin–orbit coupling, which would split In 5p and Sn 5p."], "values": {"filled_shells": {"In 5s": {"electrons_per_atom": 1.3, "centre_eV": -5.23, "lower_mark_eV": -8.4, "upper_mark_eV": -1.4}, "In 5p": {"electrons_per_atom": 2.3, "centre_eV": -3.14, "lower_mark_eV": -7.4, "upper_mark_eV": -0.6}, "Sn 5s": {"electrons_per_atom": 1.6, "centre_eV": -7.12, "lower_mark_eV": -9.6, "upper_mark_eV": -2.1}, "Sn 5p": {"electrons_per_atom": 3.1, "centre_eV": -2.9, "lower_mark_eV": -6.6, "upper_mark_eV": -0.6}}, "states_at_the_fermi_level_per_eV_per_atom": 0.37, "mean_states_per_eV_per_atom_in_ranges_from_the_fermi_level": {"−1.5 to 0 eV": 0.41, "−0.3 to 0 eV": 0.37, "0 to 0.3 eV": 0.35, "0 to 1.5 eV": 0.4}, "shares_at_the_fermi_level_percent": {"In 5p": 44, "Sn 5p": 24, "In 5s": 12, "Sn 5s": 4, "the rest": 16}, "states_at_the_fermi_level_per_eV_per_atom_of_its_element": {"In 5s": 0.1, "In 5p": 0.36, "Sn 5s": 0.071, "Sn 5p": 0.49}}, "structure": {"cell": {"a": 7.908, "b": 3.199, "c": 10.519, "beta": 94.39}, "sites": [["Mg", "2m", 0.2634, 0, 0.8478], ["Mg", "2m", 0.3943, 0, 0.3555], ["In", "1b", 0, 0.5, 0], ["In", "2n", 0.0631, 0.5, 0.2999], ["In", "2n", 0.3806, 0.5, 0.1065], ["Sn", "2n", 0.2777, 0.5, 0.5876]], "relaxed_in": "r²SCAN", "starting_structure": "a calculated one from the Alexandria database"}, "ground_state": {"method": "r²SCAN", "program": "our DFT code", "energy_above_hull_meV_per_atom": 64, "magnetic_order": "none"}, "notes_on_the_results": {"notes": ["Within 1.5 eV of the Fermi level the density of states, per eV and atom and averaged over about 0.1 eV, is highest (0.45) at +1.45 eV. Within 1.5 eV of the Fermi level it is lowest (0.34) at +0.05 eV."]}, "run_times": {"this_property": ["Our DFT code, r²SCAN single point with density of states (11 atoms, 220 k-points, 1,323-point k-mesh for the density of states): 41 s on 16 vCPUs (AMD EPYC)."]}}